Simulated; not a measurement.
{"formula": "YMg2CBi", "space_group": "P4/mmm", "property": "plasma frequency and Fermi velocity", "method": {"name": "r²SCAN", "program": "The DFT code and BoltzTraP2 26.3.1", "known_error": "In our tests on 28 metals, its plasma frequencies missed the measured ones by 13% in the median and were mostly too high, most of all in the magnets Fe and FeSn, at 1.7 and 2.6 times the measured."}, "notes": ["BoltzTraP2 interpolated the bands from 1254 irreducible k-points. The sums over the Fermi surface are at 300 K, without spin–orbit coupling. The plasma frequency is Drude's, unscreened. All electrons are taken to have one mean free path λ, which isn't calculated. Correlations that make electrons heavier are left out."], "structure": {"cell": {"a": 4.497, "c": 4.989}, "sites": [["Y", "1a", 0, 0, 0], ["Mg", "2e", 0, 0.5, 0.5], ["C", "1b", 0, 0, 0.5], ["Bi", "1c", 0.5, 0.5, 0]], "relaxed_in": "r²SCAN", "starting_structure": "a calculated one from the Alexandria database"}, "values": {"plasma_frequency_eV": 2.11, "rms_fermi_velocity_1e5_m_per_s": 6.26, "resistivity_times_mean_free_path_1e-16_ohm_m2": 71.9, "lowest_plasma_frequency_eV": 1.62, "highest_plasma_frequency_eV": 2.32, "resistivity_times_mean_free_path_along_best_axis_1e-16_ohm_m2": 61.6, "resistivity_times_mean_free_path_along_worst_axis_1e-16_ohm_m2": 108}, "ground_state": {"method": "r²SCAN", "program": "dft", "energy_above_hull_meV_per_atom": 30, "magnetic_order": "none"}, "notes_on_the_results": {"notes": ["The plasma frequency is 2.32 eV in the ab plane and 1.62 along c, with a root mean square of 2.11. On their own k-mesh, these sums have 0.088 states per eV and atom at the Fermi level.", "The resistivity times λ is 61.6 × 10⁻¹⁶ Ω m² in the ab plane and 108 along c, with a harmonic mean of 71.9."]}, "run_times": {"this_property": ["r²SCAN single point with band energies, 5 runs (5 atoms, 432 k-points): from 10 s (bands at 84 k-points) to 15 s (bands at 320 k-points) on 4 vCPUs, summing to 65 s.", "r²SCAN single point with band energies, 2 runs (5 atoms, 432 k-points): 5 s (bands at 468 k-points) and 7 s (bands at 1,254 k-points) on 16 vCPUs (AMD EPYC).", "BoltzTraP2, band interpolation and Boltzmann transport, 4 runs (5 atoms, 4 bands): from 5 s (196 irreducible k-points) to 16 s (1,254 irreducible k-points) on 4 vCPUs (AMD EPYC), summing to 33 s.", "Together these used 9.7 vCPU-minutes."]}}